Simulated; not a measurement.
{"formula": "PtGe", "space_group": "Pnma", "property": "phonon spectrum", "method": {"name": "harmonic phonons by finite displacements in r²SCAN", "program": "The DFT code for the forces and phonopy 4.13 for the interpolation, with our own scripts for the force constants and sums", "known_error": "In our tests on crystals that r²SCAN makes metals without moments, the entropy at 298 K was typically 2% from the measured one and at worst 13% too low (13 crystals), the highest optical frequency at Γ, without any longitudinal shift, typically 4% and at worst 14% (14), and the zone's boundary wasn't tested."}, "notes": ["The force constants are from frozen waves at 8 distinct wavevectors, on a superlattice that is at least 7 Å across.", "The electrons are smeared by 0.15 eV, which weakens any anomaly that comes from the Fermi surface.", "On a superlattice under 10 Å across the displacements may be off by 5% or more, since it has few of the long waves on which they rest.", "The sums over the modes are given whether or not the crystal survives to each temperature, and leave out anharmonicity, thermal expansion and the electrons' part.", "The k-points can move a metal's low modes far: in our tests a denser mesh raised one by half in one metal, and made a large imaginary one real in another.", "An instability that the Fermi surface causes between the calculated wavevectors could be missed, as could a weak one to a uniform strain.", "The Debye temperature is that of a Debye spectrum with the same mean frequency, and can lie far from the usual one, which rests on the sound waves.", "The dispersion's lines are in the reciprocal axes of the conventional cell, and run from Γ up to the wave that doubles the primitive cell. A point with * is interpolated, which is least sure for the lowest branches, and can make a real mode imaginary. On a superlattice under 10 Å across, a low mode with * can be off by half or more, as one was in our test of HfVGe.", "Wavevectors q are in the reciprocal axes of the conventional cell.", "The values leave out spin–orbit coupling."], "structure": {"cell": {"a": 5.777, "b": 3.712, "c": 6.125}, "sites": [["Pt", "4c", 0.003, 0.25, 0.1935], ["Ge", "4c", 0.3131, 0.25, 0.9129]], "relaxed_in": "r²SCAN", "starting_structure": "a measured one from the Crystallography Open Database"}, "values": {"has_imaginary_modes": false, "highest_frequency_cm-1": 253, "optical_frequencies_at_gamma_cm-1": [38, 71, 72, 74, 76, 106, 113, 122, 128, 140, 143, 154, 175, 177, 183, 190, 190, 217, 230, 247, 252], "frequencies_at_zone_boundary_cm-1": {"q = (1/2, 0, 0)": [39, 39, 57, 57, 72, 72, 78, 78, 99, 99, 115, 115, 144, 144, 170, 170, 173, 173, 190, 190, 223, 223, 247, 247], "q = (0, 0, 1/2)": [45, 45, 57, 57, 66, 66, 92, 92, 99, 99, 117, 117, 146, 146, 172, 172, 178, 178, 185, 185, 230, 230, 245, 245], "q = (1/2, 0, 1/2)": [49, 49, 67, 67, 68, 68, 69, 69, 105, 105, 112, 112, 152, 152, 168, 168, 177, 177, 187, 187, 229, 229, 247, 247], "q = (0, 1/2, 0)": [62, 62, 81, 81, 88, 88, 98, 98, 105, 105, 112, 112, 144, 144, 152, 152, 204, 204, 216, 216, 229, 229, 231, 231], "q = (0, 1/2, 1/2)": [65, 65, 74, 74, 88, 88, 95, 95, 107, 107, 128, 128, 135, 135, 145, 145, 198, 198, 215, 215, 230, 230, 238, 238], "q = (1/2, 1/2, 0)": [71, 71, 71, 71, 94, 94, 94, 94, 105, 105, 105, 105, 140, 140, 140, 140, 212, 212, 212, 212, 227, 227, 227, 227], "q = (1/2, 1/2, 1/2)": [72, 72, 72, 72, 79, 79, 79, 79, 105, 105, 105, 105, 140, 140, 140, 140, 210, 210, 210, 210, 232, 232, 232, 232]}, "dispersion_cm-1": {"(ζ, 0, 0)": {"ζ = 0": [0, 0, 0, 38, 71, 72, 74, 76, 106, 113, 122, 128, 140, 143, 154, 175, 177, 183, 190, 190, 217, 230, 247, 252], "ζ = 1/8*": [13, 16, 27, 39, 71, 72, 74, 76, 104, 109, 121, 129, 141, 142, 154, 174, 176, 184, 188, 190, 217, 230, 247, 251], "ζ = 1/4*": [25, 32, 41, 50, 71, 72, 72, 79, 101, 103, 117, 130, 138, 147, 155, 173, 175, 185, 186, 190, 217, 229, 247, 249], "ζ = 3/8*": [34, 41, 45, 65, 66, 71, 72, 88, 90, 106, 109, 124, 140, 147, 161, 173, 174, 178, 188, 190, 219, 226, 247, 247], "ζ = 1/2": [39, 39, 57, 57, 72, 72, 78, 78, 99, 99, 115, 115, 144, 144, 170, 170, 173, 173, 190, 190, 223, 223, 247, 247]}, "(0, ζ, 0)": {"ζ = 0": [0, 0, 0, 38, 71, 72, 74, 76, 106, 113, 122, 128, 140, 143, 154, 175, 177, 183, 190, 190, 217, 230, 247, 252], "ζ = 1/8*": [22, 25, 44, 47, 68, 75, 76, 85, 104, 116, 120, 125, 138, 140, 149, 180, 186, 187, 188, 194, 216, 230, 245, 249], "ζ = 1/4*": [42, 49, 64, 67, 71, 85, 86, 95, 101, 114, 118, 124, 129, 142, 142, 179, 192, 195, 201, 206, 217, 228, 240, 241], "ζ = 3/8*": [55, 66, 68, 77, 80, 92, 96, 102, 102, 107, 112, 118, 137, 141, 144, 167, 200, 201, 212, 215, 224, 227, 233, 235], "ζ = 1/2": [62, 62, 81, 81, 88, 88, 98, 98, 105, 105, 112, 112, 144, 144, 152, 152, 204, 204, 216, 216, 229, 229, 231, 231]}, "(0, 0, ζ)": {"ζ = 0": [0, 0, 0, 38, 71, 72, 74, 76, 106, 113, 122, 128, 140, 143, 154, 175, 177, 183, 190, 190, 217, 230, 247, 252], "ζ = 1/8*": [14, 16, 28, 40, 70, 72, 74, 77, 104, 113, 122, 126, 140, 143, 157, 175, 177, 183, 188, 189, 218, 231, 245, 253], "ζ = 1/4*": [27, 32, 44, 52, 69, 70, 74, 81, 101, 114, 120, 122, 143, 144, 161, 176, 178, 183, 185, 188, 221, 234, 240, 252], "ζ = 3/8*": [38, 46, 46, 63, 67, 68, 82, 87, 97, 112, 115, 119, 145, 145, 166, 177, 179, 179, 184, 187, 225, 235, 239, 249], "ζ = 1/2": [45, 45, 57, 57, 66, 66, 92, 92, 99, 99, 117, 117, 146, 146, 172, 172, 178, 178, 185, 185, 230, 230, 245, 245]}}, "density_of_states": {"bin_width_cm-1": 20, "percent_of_modes": [0, 1, 6, 16, 12, 13, 6, 9, 4, 8, 8, 12, 4]}, "mean_frequency_cm-1": 138, "mean_frequency_by_element_cm-1": {"Pt": 100, "Ge": 177}, "debye_temperature_of_the_mean_frequency_K": 266, "widest_gap_cm-1": 0, "zero_point_energy_meV_per_atom": 25.8, "vibrational_free_energy_meV_per_atom": {"50 K": 25, "100 K": 20, "200 K": -4, "298 K": -38, "600 K": -188, "1000 K": -446}, "vibrational_entropy_J_per_K_mol_atoms": {"50 K": 5.2, "100 K": 14.8, "200 K": 29.1, "298 K": 38.4, "600 K": 55.4, "1000 K": 68.1}, "isochoric_heat_capacity_J_per_K_mol_atoms": {"50 K": 9.6, "100 K": 17.8, "200 K": 22.7, "298 K": 23.9, "600 K": 24.7, "1000 K": 24.8}, "isochoric_specific_heat_at_298_K_J_per_g_K": 0.178, "mean_on_site_force_constant_N_per_m": {"Pt": 136, "Ge": 147}, "rms_displacement_along_one_axis_at_298_K_Å": {"Pt": 0.079, "Ge": 0.076}, "rms_displacement_along_one_axis_at_0_K_Å": {"Pt": 0.032, "Ge": 0.039}, "rms_displacement_by_axis_at_298_K_Å": {"Pt": {"a": 0.078, "b": 0.085, "c": 0.073}, "Ge": {"a": 0.078, "b": 0.077, "c": 0.074}}}, "measured": ["Measured: Debye temperature 274 K (orthorhombic MnP-type, ceramic, calorimetric, low-temperature specific heat fit below 6 K)."], "ground_state": {"method": "r²SCAN", "program": "dft", "energy_above_hull_meV_per_atom": 0, "magnetic_order": "none"}, "notes_on_the_results": {"notes": ["The zone's boundary is listed only where a wave doubles the cell. The softest mode there has 84% of its kinetic energy on Pt and 16% on Ge, and moves the atoms mostly along b. Pt moves furthest.", "The spectrum has no gap wider than 6 cm⁻¹."]}, "run_times": {"this_property": ["r²SCAN single point (8 atoms, 720 k-points): 25 s on 4 vCPUs (AMD EPYC).", "r²SCAN single point, 32 runs: from 14 s (8 atoms, 720 k-points) to 63 s (16 atoms, 360 k-points) on 16 vCPUs (AMD EPYC), summing to 21 min.", "phonopy, phonon spectrum and thermal properties from given force constants (8 atoms): 2 s on 4 vCPUs (AMD EPYC).", "phonopy, phonon density of states from given force constants (8 atoms): 2 s on 4 vCPUs (AMD EPYC).", "phonopy, phonon dispersion from given force constants (8 atoms): 2 s on 4 vCPUs (AMD EPYC).", "Together these used 5.8 vCPU-hours."]}}